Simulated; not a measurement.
{"formula": "HfMn", "space_group": "Pm-3m", "property": "relaxed structure and formation energy", "method": {"name": "r²SCAN", "program": "our DFT code", "known_error": "On magnetic metals in our tests, it missed measured formation enthalpies by 0.08 eV per atom and volumes by 2% on average. Its competing phases and elements may have used any of our builds. Put on one zero, their energies agreed within 0.13 meV per atom in nine of ten, but about one magnetic run in fifty ended in another state."}, "notes": ["A learned potential took the relaxation's first steps, and DFT finished it. No distortion of lower symmetry was looked for, except any that an order of spins or orbitals brings, so the crystal may be unstable against one.", "The values with spin–orbit coupling rest on a further run, with no atom moved and the spins started along c. All the others leave it out. In our tests on six compounds, our DFT code and VASP differed by 0.01 eV per atom on average in the coupling's effect on the formation energy.", "The hull is built from a list of measured and predicted phases of these elements, in the same method. Most of those were relaxed by a learned potential and then loosely by DFT, which in a few left the potential's cell as it was.", "In our tests the cohesive energies of 22 transition metals missed by 0.4 eV per atom on average, and a compound carries its elements' errors in proportion.", "The states at the Fermi level are averaged over about 0.1 eV.", "The formation energy is relative to hcp Hf and antiferromagnetic δ-Mn (lower in r²SCAN than its usual form).", "r²SCAN can give a metal moments that are too large, or that the real one lacks, and can choose the wrong order.", "r²SCAN's large moments on Mn made several metals' volumes over 5% too large in our tests."], "caution": "Some of these results are doubtful; see the notes after them.", "structure": {"cell": {"a": 3.292}, "sites": [["Hf", "1a", 0, 0, 0], ["Mn", "1b", 0.5, 0.5, 0.5]], "relaxed_in": "r²SCAN", "before_relaxation": {"source": "a calculated one from the Alexandria database", "space_group": "Pm-3m", "cell": {"a": 3.171}, "sites": [["Hf", "1a", 0, 0, 0], ["Mn", "1b", 0.5, 0.5, 0.5]]}}, "values": {"formation_energy_eV_per_atom": -0.002, "energy_above_hull_meV_per_atom": 142, "cohesive_energy_eV_per_atom": 4.8, "band_gap_eV": 0.0, "states_at_fermi_level_per_eV_per_atom": 1.65, "unenhanced_sommerfeld_coefficient_mJ_per_K2_per_mol_of_atoms": 3.89, "density_g_per_cm3": 10.86, "volume_Å3_per_atom": 17.84, "magnetic_order": "ferromagnetic", "kind_of_order_is_decided_in_this_method": true, "net_moment_μB_per_formula_unit": 2.38, "formation_energy_with_spin_orbit_eV_per_atom": -0.017, "band_gap_with_spin_orbit_eV": 0.0, "states_at_fermi_level_with_spin_orbit_per_eV_per_atom": 1.4, "dimensions_of_bonding": 3, "is_polar": false, "nearest_neighbours_Å": {"Hf–Mn": 2.85}, "neighbours": {"Hf": "8 Mn at 2.85 Å and 6 Hf at 3.29 Å", "Mn": "8 Hf at 2.85 Å and 6 Mn at 3.29 Å"}, "lowest_mixture_of_other_formulas": [{"formula": "HfMn2", "space_group": "P6_3/mmc", "share_of_atoms": 0.75, "formation_energy_eV_per_atom": -0.192, "structure_is_from": "the Materials Project"}, {"formula": "Hf", "share_of_atoms": 0.25}], "energy_above_that_mixture_meV_per_atom": 142}, "notes_on_the_results": {"notes": ["Another structure of this formula, one from the Materials Project in space group Fd-3m, lies 132 meV per atom below the crystal. That structure has a formation energy of −0.134 eV per atom and 17.7 Å³ per atom, and is listed with 24 atoms in its primitive cell. On its own mesh of k-points, that structure's gap is zero in r²SCAN. The Materials Project or the COD lists a sample in that space group.", "Spin–orbit coupling's change in the states at the Fermi level is so large that it may come from a sharp peak in the density of states, and is then unreliable."]}, "run_times": {"relaxation_and_ground_state": ["Our DFT code, r²SCAN single point, 7 runs (spin-polarised): from 8 s (2 atoms, 1,458 k-points, light settings) to 21 s (4 atoms, 1,024 k-points, light settings) on 4 vCPUs (Intel Xeon), summing to 90 s.", "Our DFT code, r²SCAN relaxation, 7 runs (spin-polarised): from 10 s (2 atoms, 6,912 k-points, 5 steps) to 64 s (4 atoms, 512 k-points, 10 steps) on 4 vCPUs, summing to 3.5 min.", "Our DFT code, r²SCAN relaxation (4 atoms, 3,072 k-points, spin-polarised, 5 steps): 39 s on 16 vCPUs (Intel Xeon).", "Our DFT code, r²SCAN single point, 14 runs: from 3 s (2 atoms, 13×13×13 k-mesh, spin-polarised, light settings) to 25 s (4 atoms, 1,024 k-points, spin-polarised, light settings) on 4 vCPUs, summing to 3.4 min.", "Our DFT code, r²SCAN single point with band energies (2 atoms, 5,488 k-points, bands at 204 k-points, spin-polarised): 27 s on 4 vCPUs (Intel Xeon).", "Our DFT code, r²SCAN single point with density of states (2 atoms, 4,000 k-points, spin-polarised): 7 s on 4 vCPUs (AMD EPYC).", "Our DFT code, r²SCAN+SOC single point with density of states (2 atoms, 4,000 k-points): 27 s on 4 vCPUs (AMD EPYC).", "Together these used 48 vCPU-minutes."]}}